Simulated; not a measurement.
{"formula": "Rb2NaHoF6", "space_group": "I4/m", "property": "lattice thermal conductivity", "of": {"temperature_K": 300}, "method": {"name": "the phonons' Boltzmann equation with three-phonon, four-phonon and isotope scattering, and wave-like tunnelling between branches, on forces from r²SCAN", "program": "Our DFT code, phono3py 4.13 and FourPhonon 1.3, with our own scripts for the force constants", "known_error": "In our tests near 300 K, some in PBEsol, crystals that were too anharmonic for this method or had imaginary modes came out at 0.3 to 4 times the measured value."}, "notes": ["The crystal is taken as perfectly ordered, and any mixing of its elements on one kind of site, as in a solid solution, would usually lower the conductivity, and greatly if their masses differ widely.", "An element's sites are numbered in the order in which the structure lists them.", "Wavevectors q are in the reciprocal axes of the conventional cell.", "Our tests of these vibrations against measurement had no crystal with a partly filled 4f shell in the core.", "The remaining notes are on the crystal's structure and ground state.", "Ho is calculated as trivalent, with its 4f electrons held in the core, so their moment and levels are left out. Its PAW file is pslibrary's, regenerated with an added f projector that was set by agreement with VASP.", "The gap in r²SCAN is usually too narrow, but the 4f levels that are left out, above all Pr's and Tb's, can really lie inside a wide gap, and make the real one narrower still."], "caution": "Some of these results are doubtful; see the notes after them.", "structure": {"cell": {"a": 6.21, "c": 8.842}, "sites": [["Rb", "4d", 0, 0.5, 0.25], ["Na", "2a", 0, 0, 0], ["Ho", "2b", 0, 0, 0.5], ["F", "4e", 0, 0, 0.2569], ["F", "8h", 0.2311, 0.2824, 0]], "relaxed_in": "r²SCAN", "starting_structure": "a calculated one from the Materials Project"}, "values": {"conductivity_W_per_m_K": null}, "ground_state": {"method": "r²SCAN", "program": "our DFT code", "energy_above_hull_meV_per_atom": 0, "magnetic_order_without_4f_moments": "none"}, "notes_on_the_results": {"notes": ["The conductivity isn't settled, since at 300 K the calculated widths of its phonons are on average 26.1% of their frequencies, counting none as over 100%, and we trust this perturbation theory only up to 8%. Without four-phonon scattering, whose calculated rates are unsure once they are so high, the mean width would be 12.2%. The fitted force constants give no imaginary phonon.", "The solution itself came to 0.51 W/(m K), as a mean over directions. That and the figures below may be far off, and count as no values. In our tests, crystals that were too anharmonic mostly came out at 0.4 to 0.9 times their measured conductivities, but CuI at 4 times. The force constants were fitted to the forces in 128 randomly displaced supercells, with Born charges found by perturbation theory in our DFT code with r²SCAN.", "By direction, the solution came to 0.50 W/(m K) in the plane of a and b, and 0.52 along c.", "The heat capacity is 2.21 MJ/(m³ K). In displacements as large as classical thermal motion's, the cubic forces are 23% of the harmonic ones. The strongest bonds set that figure, which says little of a loosely held atom. Over all the modes, most of which carry little heat, the phonons' widths are on average 26.1% of their frequencies, and would be 12.2% without four-phonon scattering. Four-phonon collisions make 46% of the scattering of those that carry the heat.", "Half of the heat is carried by phonons below 70 cm⁻¹, and nine tenths below 247, in a spectrum that reaches 504 and whose widest gap runs from 273 to 393. Half is carried by free paths of over 0.35 nm, in modes that hold 8.2% of the heat capacity. Half is carried by phonons that are faster than 1.4 km/s, and half by those that live longer than 0.27 ps. These medians follow whichever modes still carry the heat, so more scattering can raise them.", "By frequency, in steps of 50 cm⁻¹ from zero, the shares of the heat are 40, 20, 4, 12, 15, 3, 0 and 1%, with 4% above 400. By branch, counted from the lowest at each wavevector, the first 6 carry 12, 24, 5, 4, 3 and 2%, and the other 24 together 50%.", "These are the 8 modes with the largest shares of the heat on this mesh of 810 wavevectors, each with its number of equivalent wavevectors, its frequency, speed and lifetime, and their joint share: branch 2 at q = (1/9, 0, 0), ×4, 14 cm⁻¹, 2.3 km/s, 7.1 ps, 4.7%; branch 2 at q = (1/9, 1/9, 0), ×4, 17 cm⁻¹, 1.9 km/s, 4.3 ps, 1.8%; branch 1 at q = (1/9, 0, 1/5), ×8, 19 cm⁻¹, 1.9 km/s, 1.7 ps, 1.5%; branch 2 at q = (1/9, 0, 1/5), ×8, 20 cm⁻¹, 2.0 km/s, 1.4 ps, 1.5%; branch 4 at q = (1/9, 1/9, 0), ×4, 33 cm⁻¹, 3.6 km/s, 0.88 ps, 1.3%; branch 1 at q = (1/9, 1/9, 1/5), ×8, 22 cm⁻¹, 1.9 km/s, 1.6 ps, 1.2%; branch 2 at q = (1/9, 1/9, 1/5), ×8, 25 cm⁻¹, 2.0 km/s, 1.3 ps, 1.1%; branch 2 at q = (2/9, 0, 0), ×4, 27 cm⁻¹, 2.0 km/s, 2.8 ps, 1.1%. The modes nearest Γ also stand for the longer waves that the mesh misses, so their shares, and those of the lowest frequencies, depend on the mesh. The four-phonon rates are sampled at random, so the lifetime and share of a mode that is scattered mostly that way can be far off.", "It would be 38% higher without four-phonon scattering, the same with one isotope of each element, and the same by relaxation times, which treat every collision as resisting the flow. Tunnelling between modes gives 69% of it, or 0.35 W/(m K), which is left out of the shares of the heat above. Our own correction for the longest sound waves, which phono3py's mesh samples poorly, gives 2% of the conductivity. In grains of 100 nm, whose walls scatter every phonon, it is 0.51 W/(m K), or 100% as much. Of the heat in those grains, tunnelling aside, half is carried below 75 cm⁻¹ and nine tenths below 247, and the lowest three branches carry 40%. With the bulk crystal's tunnelling, the conductivity within such a grain is 0.50 W/(m K) along a, 0.50 along b and 0.52 along c. Tunnelling isn't calculated again for the mean values without four-phonon scattering, with one isotope of each element and in grains, but is held at 0.35 W/(m K).", "By the fitted force constants, the lowest optical mode at Γ is 26 cm⁻¹, with 97% of its kinetic energy on F (52% on F1 and 45% on F2); and the lowest mode of the waves that double the cell, at q = (1/2, 1/2, 0), is 22 cm⁻¹, with 84% of its kinetic energy on F (43% on F1 and 42% on F2) and 16% on Rb. Under 40 cm⁻¹ the fit can be off by tens of cm⁻¹, and can hide a weak instability.", "At 300 K its phonons are strongly damped. Heat then also shifts their frequencies, which is left out, and can change the value by a third or more. The 4f levels of Ho, which scatter phonons and hold heat in a real crystal, are left out.", "In its harmonic spectrum, by frozen waves, a mode at Γ or on the zone's boundary is too soft, beside the calculation's noise, to be sure of its frequency or that it's real."]}, "run_times": {"this_property": ["Drawing of randomly displaced supercells: 2 s on 4 vCPUs (AMD EPYC).", "Our DFT code, r²SCAN single point, 116 runs: from 8 s (30 atoms, 4 k-points) to 27 s (40 atoms, 2×2×2 k-mesh) on 4 vCPUs (AMD EPYC), summing to 34 min.", "Our DFT code, r²SCAN single point, 16 runs (50 atoms): from 10 s (2×2×2 k-mesh) to 20 s (9 k-points) on 16 vCPUs (AMD EPYC), summing to 3.8 min.", "Our DFT code, r²SCAN DFPT permittivity and Born charges with their ground state (10 atoms, 4×4×4 k-mesh): 36 s on 16 vCPUs (AMD EPYC).", "phono3py and FourPhonon, phonon Boltzmann transport with three-phonon scattering and randomly sampled four-phonon processes, after a fit of force constants to given forces (10 atoms, 810 three-phonon q-points): 4.0 min on 16 vCPUs (AMD EPYC).", "Together these used 4.5 vCPU-hours."]}}